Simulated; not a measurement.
{"formula": "C15H10Cl2O", "space_group": "P-1", "property": "point defect", "of": {"defect": "C vacancy", "site": ["C", "2i", 0.4161, 0.477, 0.3202]}, "method": {"name": "r²SCAN+rVV10 supercell at one k-point, searched from several starting structures in PBEsol, corrected for its size, and set against HSE06's band edges", "program": "VASP 6.6.1, with our DFT code for the band edges and the permittivity, and pydefect 0.10.1 for the correction"}, "notes": ["The remaining notes are on the crystal's structure and ground state.", "In a crystal of molecules, the gap in r²SCAN+rVV10 was typically 35 to 45% narrower than by G₀W₀ in our tests."], "caution": "Some of these results are doubtful; see the notes after them.", "structure": {"cell": {"a": 5.83, "b": 7.149, "c": 14.552, "alpha": 102, "beta": 95.1, "gamma": 93.11}, "sites": [["C", "2i", -0.0008, 0.206, 0.4623], ["C", "2i", 0.0163, 0.0714, 0.2918], ["C", "2i", 0.0684, 0.6373, 0.3773], ["C", "2i", 0.0838, 0.0309, 0.7951], ["C", "2i", 0.1025, 0.519, 0.2084], ["C", "2i", 0.114, 0.903, 0.6309], ["C", "2i", 0.152, 0.7069, 0.4679], ["C", "2i", 0.1977, 0.5436, 0.3025], ["C", "2i", 0.2217, 0.4368, 0.1338], ["C", "2i", 0.3099, 0.1116, 0.8071], ["C", "2i", 0.3416, 0.9827, 0.642], ["C", "2i", 0.4161, 0.477, 0.3202], ["C", "2i", 0.4365, 0.0878, 0.7297], ["C", "2i", 0.4381, 0.3744, 0.1539], ["C", "2i", 0.465, 0.6089, 0.7535], ["H", "2i", 0.0666, 0.4318, 0.8063], ["H", "2i", 0.1118, 0.3432, 0.6426], ["H", "2i", 0.1476, 0.4189, 0.0614], ["H", "2i", 0.1921, 0.134, 0.3009], ["H", "2i", 0.3332, 0.7016, 0.491], ["H", "2i", 0.2988, 0.664, 0.7401], ["H", "2i", 0.3849, 0.1904, 0.8759], ["H", "2i", 0.3884, 0.8485, 0.2614], ["H", "2i", 0.445, 0.9654, 0.583], ["H", "2i", 0.4928, 0.4909, 0.3922], ["O", "2i", 0.2112, 0.222, 0.4779], ["Cl", "2i", 0.0729, 0.9393, 0.1074], ["Cl", "2i", 0.4094, 0.7295, 0.9381]], "relaxed_in": "r²SCAN+rVV10", "starting_structure": "a measured one from the Crystallography Open Database"}, "values": {"host_band_gap_eV": 2.96, "stable_charges": [1, 0], "transition_levels": [{"charges": "+1/0", "above_valence_band_eV": 0.14, "below_conduction_band_eV": 2.82}], "formation_energy_with_fermi_level_at_valence_band_top_eV": {"+1": 0.6, "0": 0.73}, "formation_energy_with_fermi_level_in_mid_gap_eV": 0.73, "growth_for_these_energies": {"chemical_potentials_from_elements_at_0_K_eV": {"C": 0.0}, "in_equilibrium_with": ["the phases into which the crystal would decompose, in its place", "elemental C", "solid HCl from the Materials Project"]}, "unpaired_electrons": {"+1": 1, "0": 0}}, "ground_state": {"method": "r²SCAN+rVV10", "program": "our DFT code", "energy_above_hull_meV_per_atom": 218, "magnetic_order": "none"}, "notes_on_the_results": {"notes": ["Charges from +2 to −2 were calculated, in a supercell of 112 atoms whose images lie 9.0 Å apart. There, at one mean-value k-point, away from Γ, VASP relaxed twelve defect structures with PBEsol, and then, with r²SCAN+rVV10, the best at each charge that the defect held. A relaxation stops, often at its first step in the second functional, once it is predicted to gain under 4 meV more in the first or 8 meV in the second, and that gain is counted. One that runs out of steps may have up to 50 meV left. The size correction (after Kumagai and Oba) uses a static permittivity of 2.7 to 5.0 by axis. Of two sites it is on the one that is lowest at a charge of 0, by 0.28 eV in PBEsol. Its other charges were started only there, and on another site its levels may differ. Of the 15 sites that C has, only three were calculated.", "Aligned by the mean electrostatic potential, HSE06's valence-band top lies 0.33 eV below r²SCAN+rVV10's, and its conduction-band bottom 0.37 eV above r²SCAN+rVV10's, whose gap is 2.26 eV with the supercell's settings. Unless it is said below, a deep level stays put while those edges move, so its depth changes by that edge's shift.", "At a charge of 0, one H atom nearby moves 1.8 Å, into the empty site, and then has 1 C at 1.10 Å, while one other H atom moves 1.7 Å, and 3 atoms have between them formed 1 C–H bond of 1.09 Å and 1 C–C bond of 1.51 Å. At a charge of +1, with one unpaired electron and 62% of the atoms' spin on three C and one O, one H atom nearby moves 1.8 Å, into the empty site, and then has 1 C at 1.10 Å, while one other H atom moves 1.7 Å, and 3 atoms have between them formed 1 C–H bond of 1.10 Å and 1 C–C bond of 1.51 Å.", "By these energies the crystal can't form from Cl₂, H₂ and O₂ at 1000 K and 1 bar (−1.20 eV for Cl, −0.71 eV for H and −1.10 eV for O), so, of the growths that its competing phases allow, the one that needs the least of those gases is taken, whether or not it is the best. These energies put the crystal 218 meV per atom above its competing phases of other formulas, so it is taken as level with them, which narrows the chemical potentials' range or fixes them.", "It didn't settle on every site, so a lower one may have been missed.", "With the Fermi level at the valence-band top, the formation energy is 3.19 eV at a charge of +2. By these runs that charge is never stable, and in a larger cell the defect may not keep it.", "No growth is in equilibrium with so unstable a crystal. Its own atoms' chemical potentials are on average 0.22 eV higher than those that are used, and one element's may be many times that, which would shift the formation energies, but not the levels.", "The level (+1/0) lies inside r²SCAN's own valence band, and would leave the gap if it moved with that edge to HSE06's. Only the nearest neighbours are listed, so longer bonds may be left out. HSE06 often makes so wide a gap too narrow, by a few tenths of an eV or, in the widest, by over 2 eV, so levels may lie further from one edge or both than is given, and one just inside the true gap may be missed. The edges' error also passes into the formation energies of charged states, and of those with a shallow or localised carrier."], "on_the_method": {"known_error": "This sort of defect wasn't checked systematically, but donors' levels deeper than 0.1 eV were 0.4 eV from measured ones on average, and anion vacancies' 0.6 eV; formation energies were 0.5 eV off for Schottky and Frenkel pairs, nearly all in halides, and a like calculation of neutral oxygen vacancies was 0.8 eV off."}}, "run_times": {"this_property": ["Our DFT code, r²SCAN single point, 2 runs (56 atoms): 6 s (24 k-points) and 15 s (72 k-points) on 16 vCPUs (AMD EPYC).", "Our DFT code, r²SCAN single point with band energies, 3 runs (56 atoms): from 8 s (24 k-points, bands at 22 k-points) to 24 s (24 k-points, bands at 54 k-points) on 16 vCPUs, summing to 49 s.", "Our DFT code, HSE06 single point with band energies (56 atoms, 24 k-points, bands at 2 k-points): 7.2 min on 32 vCPUs (Intel Xeon).", "Our DFT code, r²SCAN DFPT Γ-point phonons, permittivity and Born charges with their ground state (56 atoms, 32 k-points, further k-points of its own for the field's response): 6.3 min on 16 vCPUs (Intel Xeon).", "pydefect, finite-size charge corrections, 11 runs: 2 to 4 s each on 4 vCPUs, summing to 31 s.", "Its runs, timed or not, include those on the perfect crystal, and any on an element, but not those behind its hull of competing phases."]}}